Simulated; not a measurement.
{"formula": "NH4AgWS4", "space_group": "I-4", "property": "Raman spectrum", "method": {"name": "harmonic modes at Γ, from force constants by displacements in r²SCAN+rVV10, and Born charges and Raman tensors by perturbation theory in r²SCAN, with Placzek's formula for a powder's areas at 532 nm and 300 K, off resonance", "program": "The DFT code, with our own scripts for the modes, their symmetries and their areas", "known_error": "In our tests on 40 insulators, half of 110 measured Raman lines were met within 1.4%, and nine in ten within 7%; none of those crystals had an imaginary mode at Γ."}, "notes": ["Strongest means of largest area. Widths aren't calculated, and a narrow line may stand taller.", "A mode whose frequency is imaginary or zero has no Raman strength.", "Only a few kinds of bond are examined in naming a mode's motion, so it may also stretch others.", "An imaginary frequency means that in r²SCAN+rVV10 the crystal would distort along that vibration.", "A negative frequency is an imaginary one.", "Stability away from Γ wasn't calculated.", "The values leave out spin–orbit coupling.", "The remaining notes are on the crystal's structure and ground state.", "r²SCAN+rVV10 puts Cu's and Ag's filled d levels too high, so such a compound's gap is typically 0.6 to 1.1 eV too narrow, and can close."], "caution": "Some of these results are doubtful; see the notes after them.", "values": {"lines_allowed_by_symmetry": 22, "strongest_line_cm-1": null, "strongest_line_percent_of_area": null, "strongest_line_efficiency_1e-9_per_cm_per_sr": null, "total_efficiency_1e-9_per_cm_per_sr": null, "lines": [{"frequency_cm-1": -160, "symmetry": "E", "area_percent_of_strongest": null, "kinetic_energy_and_motion": "H 96%; turns NH₄ groups"}, {"frequency_cm-1": 37, "symmetry": "B", "area_percent_of_strongest": null, "kinetic_energy_and_motion": "N 74%, H 22%; shifts NH₄ groups"}, {"frequency_cm-1": 57, "symmetry": "E", "area_percent_of_strongest": null, "kinetic_energy_and_motion": "Ag 63%, S 20%"}, {"frequency_cm-1": 94, "symmetry": "A", "area_percent_of_strongest": null, "kinetic_energy_and_motion": "S 100%"}, {"frequency_cm-1": 143, "symmetry": "B", "area_percent_of_strongest": null, "kinetic_energy_and_motion": "Ag 67%, W 24%"}, {"frequency_cm-1": 144, "symmetry": "E", "area_percent_of_strongest": null, "kinetic_energy_and_motion": "S 38%, N 31%, W 18%"}, {"frequency_cm-1": 181, "symmetry": "E", "area_percent_of_strongest": null, "kinetic_energy_and_motion": "S 47%, N 35%"}, {"frequency_cm-1": 188, "symmetry": "B", "area_percent_of_strongest": null, "kinetic_energy_and_motion": "S 100%"}, {"frequency_cm-1": 207, "symmetry": "E", "area_percent_of_strongest": null, "kinetic_energy_and_motion": "S 86%"}, {"frequency_cm-1": 241, "symmetry": "A", "area_percent_of_strongest": null, "kinetic_energy_and_motion": "H 97%; turns NH₄ groups"}, {"frequency_cm-1": 250, "symmetry": "A", "area_percent_of_strongest": null, "kinetic_energy_and_motion": "S 97%"}, {"frequency_cm-1": 253, "symmetry": "B", "area_percent_of_strongest": null, "kinetic_energy_and_motion": "S 79%"}, {"frequency_cm-1": 440, "symmetry": "B", "area_percent_of_strongest": null, "kinetic_energy_and_motion": "S 82%, W 18%; stretches W–S"}, {"frequency_cm-1": 444, "symmetry": "E", "area_percent_of_strongest": null, "kinetic_energy_and_motion": "S 79%, W 20%; stretches W–S"}, {"frequency_cm-1": 470, "symmetry": "A", "area_percent_of_strongest": null, "kinetic_energy_and_motion": "S 100%; stretches W–S"}, {"frequency_cm-1": 1377, "symmetry": "B", "area_percent_of_strongest": null, "kinetic_energy_and_motion": "H 86%; bends NH₄ groups"}, {"frequency_cm-1": 1433, "symmetry": "E", "area_percent_of_strongest": null, "kinetic_energy_and_motion": "H 85%; bends NH₄ groups"}, {"frequency_cm-1": 1636, "symmetry": "A", "area_percent_of_strongest": null, "kinetic_energy_and_motion": "H 100%; bends NH₄ groups"}, {"frequency_cm-1": 1697, "symmetry": "B", "area_percent_of_strongest": null, "kinetic_energy_and_motion": "H 100%; bends NH₄ groups"}, {"frequency_cm-1": 3280, "symmetry": "A", "area_percent_of_strongest": null, "kinetic_energy_and_motion": "H 100%; stretches N–H symmetrically"}, {"frequency_cm-1": 3352, "symmetry": "B", "area_percent_of_strongest": null, "kinetic_energy_and_motion": "H 92%; stretches N–H antisymmetrically"}, {"frequency_cm-1": 3363, "symmetry": "E", "area_percent_of_strongest": null, "kinetic_energy_and_motion": "H 92%; stretches N–H antisymmetrically"}], "optical_modes_by_where_symmetry_allows_them": {"Raman": "6A", "Raman and infrared": "8B + 8E"}, "mean_electronic_permittivity": 5.03}, "structure": {"cell": {"a": 7.914, "c": 5.829}, "sites": [["Ag", "2a", 0, 0, 0], ["W", "2b", 0, 0, 0.5], ["N", "2c", 0, 0.5, 0.25], ["H", "8g", 0.0442, 0.4024, 0.3496], ["S", "8g", 0.1219, 0.7992, 0.7062]], "relaxed_in": "r²SCAN+rVV10", "starting_structure": "a calculated one from the Materials Project"}, "ground_state": {"method": "r²SCAN+rVV10", "program": "dft", "energy_above_hull_meV_per_atom": 28, "magnetic_order": "none"}, "notes_on_the_results": {"notes": ["Its lines under 50 cm⁻¹ aren't counted among the strongest, in the shares or in the efficiencies. They lie close to the laser's own line, and their areas go nearly as the inverse square of an unsure frequency. As calculated, and in percent of the strongest line above 50 cm⁻¹, the area is 4 at 37 cm⁻¹.", "By the unsettled areas, the line of largest area above 50 cm⁻¹, at 470 cm⁻¹ and of symmetry A, has an efficiency of 2061 × 10⁻⁹ per cm and steradian, and 39% of the area of all the transverse lines above 50 cm⁻¹. Together, they have 5223 × 10⁻⁹ per cm and steradian.", "No strongest line or area counts as a value, since the structure is unstable as calculated.", "In the vibration at 470 cm⁻¹, with the largest move of an atom taken as 0.1 Å, the first-order changes of length include +0.10 Å for W–S (2.21 Å long) and +0.03 Å for Ag–S (2.53 Å long).", "With a least direct gap of only 2.13 eV in r²SCAN+rVV10, the Raman strengths are rough, and in our test a gap of 1.2 eV gave ZnO the wrong strongest line. They grow fast as a gap narrows, so any error in the gap shows in them, and a laser of 2.33 eV that is near the real gap, or above it, gives other strengths, by resonance.", "Polar modes are given at their transverse frequencies, with only the Raman area that is scattered within about 15 cm⁻¹ of those. Their longitudinal and oblique waves scatter at other frequencies, up to 3375 cm⁻¹, and are left out of the lines, the total and the shares."]}, "run_times": {"this_property": ["r²SCAN+rVV10 finite-difference Γ-point phonons with their ground state (11 atoms, 96 k-points): 57 s on 16 vCPUs (AMD EPYC).", "r²SCAN DFPT permittivity and Born charges with their ground state (11 atoms, 96 k-points, further k-points of its own for the field's response): 11 s on 16 vCPUs (AMD EPYC).", "r²SCAN DFPT Raman tensors and χ⁽²⁾ with their ground state (11 atoms, 4×4×4 k-mesh, further k-points of its own for the field's response): 41 s on 16 vCPUs (AMD EPYC).", "Together these used 29 vCPU-minutes."]}}